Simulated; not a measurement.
{"formula": "FeAuZn6", "space_group": "P4/mmm", "property": "altermagnetism and spin splitting", "method": {"name": "r²SCAN", "program": "dft", "known_error": "Its classing of a given order agreed with a second analysis for all 137 antiferromagnets in our tests, so it is as sure as the calculated order and structure."}, "notes": ["The values leave out spin–orbit coupling.", "The remaining notes are on the crystal's structure and ground state.", "r²SCAN puts the magnetic metals Cr, Fe and Co too low in energy beside many of their compounds, so one that has been made can seem unstable, most of all where that element is among its competing phases.", "r²SCAN can give a metal moments that are too large, or that the real one lacks, and can choose the wrong order."], "values": {"is_altermagnet": false, "largest_spin_moment_within_a_sphere_μB": 2.63}, "structure": {"cell": {"a": 3.874, "c": 7.466}, "sites": [["Fe", "1a", 0, 0, 0], ["Au", "1b", 0, 0, 0.5], ["Zn", "1c", 0.5, 0.5, 0], ["Zn", "1d", 0.5, 0.5, 0.5], ["Zn", "4i", 0, 0.5, 0.2385]], "relaxed_in": "r²SCAN", "starting_structure": "a guess, made by putting other elements into a known structure and scaling its cell"}, "ground_state": {"method": "r²SCAN", "program": "dft", "energy_above_hull_meV_per_atom": 46, "magnetic_order": "antiferromagnetic"}, "notes_on_the_results": {"notes": ["In the calculated order, spins are parallel out to 5.48 Å, and opposed in all of the Fe–Fe pairs at 7.47 Å and in none at 7.75 Å. The real crystal's pattern can be another.", "It isn't an altermagnet, since a translation takes one spin's atoms to the other's, which makes the two spins' bands the same at every k-point. None of the orders that were searched is one."]}}